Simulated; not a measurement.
{"formula": "YCoB2", "space_group": "Pnma", "property": "band gap", "method": {"name": "HSE06, without phonons or spin–orbit coupling", "program": "dft", "known_error": "In our tests on 44 magnetic insulators of 3d metals, HSE06 missed the measured gap, mostly an edge of absorption, by 0.7 eV on average, and was usually too wide."}, "notes": ["HSE06's band edges were sought on its k-mesh, at points where the ground state's bands lie at or near their edges, and where its own levels pointed to a narrower gap. So a place that symmetry doesn't fix is usually taken from those bands, and is only rough.", "HSE06 can open a false gap in a magnetic chalcogenide, pnictide or intermetallic compound of V, Cr, Fe, Co or Ni that is really a metal, or make a real gap far too wide: in one of our tests three times the measured one.", "Coordinates of k are in the reciprocal axes of the conventional cell.", "The remaining notes are on the crystal's structure and ground state.", "r²SCAN puts the magnetic metals Cr, Fe and Co too low in energy beside many of their compounds, so one that has been made can seem unstable, most of all where that element is among its competing phases.", "r²SCAN can choose the wrong magnetic order, or give one to a crystal that really has none."], "caution": "The crystal's structure or ground state is in some doubt; see the notes after the results.", "values": {"band_gap_eV": 0.26, "gap_type": "indirect", "valence_top_at": "zone-boundary point k = (0, 0.5, 0.5)", "conduction_bottom_at": "zone-boundary point k = (0, 0.5, 0)", "least_direct_gap_eV": 0.9, "least_direct_gap_at": "near k = (0, 0.09, 0.5)", "sizes_of_the_largest_moments_within_atomic_spheres_μB": {"Co": 1.43}}, "structure": {"cell": {"a": 5.766, "b": 5.222, "c": 6.096}, "sites": [["Y", "4c", 0.0053, 0.25, 0.1571], ["Co", "4c", 0.1824, 0.25, 0.6805], ["B", "8d", 0.1251, 0.5884, 0.4576]], "relaxed_in": "r²SCAN", "starting_structure": "a calculated one from the Alexandria database"}, "ground_state": {"method": "r²SCAN", "program": "dft", "energy_above_hull_meV_per_atom": 77, "band_gap_eV": 0.11, "magnetic_order": "antiferromagnetic"}, "notes_on_the_results": {"notes": ["The remaining notes are on the crystal's structure and ground state.", "Calculated moments can open a gap as narrow as this crystal's in one that is really a metal, as r²SCAN's do in TaSe₂, though a real gap may also be wider."]}, "run_times": {"this_property": ["HSE06 single point with band energies, 6 runs (16 atoms, 36 k-points, spin-polarised): from 43 s to 62 s (both of those: bands at 6 k-points) on 16 vCPUs (AMD EPYC), summing to 5.3 min.", "HSE06 single point (16 atoms, 36 k-points, spin-polarised): 31 s on 16 vCPUs (AMD EPYC).", "Together these used 93 vCPU-minutes."]}}